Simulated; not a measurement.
{"formula": "Rb2US2Br2", "space_group": "I4/mmm", "property": "effective masses", "method": {"name": "r²SCAN+rVV10 without spin–orbit coupling or phonons, as the bare bands' conductivity masses, averaged over each edge's carriers at 300 K", "program": "The DFT code and BoltzTraP2 26.3.1"}, "notes": ["A carrier's mass is the harmonic mean over directions.", "The distance to the next band is the least at one k-point, among the states within 0.1 eV of the edge.", "The masses are averaged over magnetic domains.", "The moments are held in their order, which a real crystal may have lost at 300 K. Another order, even of nearly the same energy, can halve or double a heavy mass.", "Values are capped at 50 mₑ. A heavier mass is only rough, and the interpolation's noise can make it far too light.", "In reality an actinide's 5f bands are much changed by spin–orbit coupling and by correlation, which are left out, so the figures for any edge that is made of them are only a rough guide.", "The remaining notes are on the crystal's structure and ground state.", "A partly filled 5f shell has several states in r²SCAN, and a calculation can end in one that is up to 0.1 eV per atom above the lowest, with another gap and another ranking of the magnetic orders.", "The ground state's moments on uranium are the spins alone, without the orbital moments that spin–orbit coupling brings. The real moments on uranium, and their order, may be quite different, or they may vanish.", "r²SCAN puts the filled 5f levels of uranium too high and the empty ones too low, so the real gap may be much wider than r²SCAN's.", "r²SCAN+rVV10 can choose the wrong magnetic order, or give one to a crystal that really has none."], "caution": "Some of these results are doubtful; see the notes after them.", "values": {"electron_mass_mₑ": 5.0, "electron_masses_by_direction_mₑ": {"in the ab plane": 3.4, "along c": "over 50"}, "electron_density_of_states_mass_mₑ": 6.0, "effective_density_of_conduction_states_at_300_K_per_cm3": 3.7e+20, "distance_to_the_next_conduction_band_of_its_spin_eV": 0.11, "hole_mass_mₑ": 6.3, "hole_masses_by_direction_mₑ": {"in the ab plane": 4.5, "along c": 30}, "hole_density_of_states_mass_mₑ": 5.6, "effective_density_of_valence_states_at_300_K_per_cm3": 3.3e+20, "distance_to_the_next_valence_band_of_its_spin_eV": 0.12}, "structure": {"cell": {"a": 5.27, "c": 17.279}, "sites": [["Rb", "4e", 0, 0, 0.3659], ["U", "2a", 0, 0, 0], ["S", "4c", 0, 0.5, 0], ["Br", "4e", 0, 0, 0.1684]], "relaxed_in": "r²SCAN+rVV10", "starting_structure": "a calculated one from the Alexandria database"}, "ground_state": {"method": "r²SCAN+rVV10", "program": "dft", "energy_above_hull_meV_per_atom": 72, "magnetic_order": "antiferromagnetic", "kind_of_order_is_decided_in_this_method": false}, "notes_on_the_results": {"notes": ["Those differ slightly, which adds to the error of any difference between the runs, and can by itself fail a check.", "Electrons: 3.37 mₑ in the ab plane and 640 along c, with a harmonic mean of 5.04. Their density-of-states mass, with all bands and valleys, is 6.00 mₑ. At the edge's own wavevector, the next band of its spin lies 0.27 eV higher. Among the states within 0.1 eV of the edge, that vertical distance falls to about 0.11 eV.", "The gap of these bands, 0.72 eV, is well under HSE06's, 2.45, so their edges may be other states than the real ones, or have other shapes.", "The magnetic cell is twice as large as the crystal's primitive cell. That folds the bands, so the next band can be the same one, brought from another wavevector.", "The remaining notes are on the crystal's structure and ground state.", "The magnetic order is undecided, since the lowest states are too close to rank with confidence.", "The gap depends on the order: in r²SCAN+rVV10 and on the same k-points, another state, with a net moment of 2.0 μB per formula unit, has a gap that is 0.20 eV narrower.", "In its magnetic order, a distortion strains the crystal by up to 0.3% and shifts atoms by up to 0.02 Å, which is averaged out in the structure that is given."], "on_the_method": {"known_error": "We have no test on magnets or on bands as narrow as its electrons' and holes', whose masses depend strongly on the functional, and whose real carriers often hop as small polarons."}}, "run_times": {"this_property": ["r²SCAN+rVV10 single point with band energies, 2 runs (14 atoms, 96 k-points, bands at 36 k-points, spin-polarised): 25 to 28 s each on 16 vCPUs (Intel Xeon).", "r²SCAN+rVV10 single point with band energies, 3 runs (14 atoms, 96 k-points, spin-polarised): from 93 s (bands at 36 k-points) to 4.4 min (bands at 1 k-point) on 16 vCPUs (Intel Xeon), summing to 10 min.", "r²SCAN+rVV10 single point with band energies, 3 runs (14 atoms, 96 k-points, spin-polarised): from 1.9 min to 5.3 min (both of those: bands at 320 k-points) on 32 vCPUs, summing to 12 min.", "BoltzTraP2, band interpolation and Boltzmann transport (14 atoms, 10 bands, 221 irreducible k-points): 3 s on 4 vCPUs (Intel Xeon).", "Together these used 9.5 vCPU-hours."]}}